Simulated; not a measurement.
{"material": "amorphous Ge₂₉Te₇₁", "family": "selector and phase-change alloys", "design": {"base": "Te", "second": "Ge", "second_percent": 29, "third": null, "third_percent": 0, "fourth": null, "fourth_percent": 0}, "nominal_atomic_percent": {"Ge": 29.0, "Te": 71.0}, "method": "A learned potential (a NEP) cooled 6 melts of about 100 atoms (starting temperature 1200 K) at 0.7 K/ps, under 0.3 GPa, and another, PET-MAD, annealed them. r²SCAN+rVV10 then relaxed each glass's atoms and volume at 0 K. The melts were cooled under a load, which was chosen to bring six trial glasses near their measured densities. So fast a quench leaves more disorder than a real glass has, and the composition may really crystallise or unmix. VASP then calculated the cells in r²SCAN+rVV10 at one k-point, without spin. A cell counts as relaxed if no force is over 0.15 eV/Å. A learned potential proposes how the ions follow a strain or a field, and directions in which it slides are pinned. That can leave one cell's modulus a fifth too high. The moduli are Voigt's averages, an upper bound. Neighbours are counted within 0.4 Å of the sum of their covalent radii but not across four-membered rings, and their means are over the atoms. The mean bond length averages each kind of bond's median. The formation energy is from the elements' crystals and molecules, whose runs had their own cutoff and k-meshes, with no correction. The electrons' responses are plain r²SCAN's. The spectrum is of independent electrons on a finer mesh, with the empty bands raised by HSE06's shift. Tauc's line is fitted where α is 100,000 to 400,000 per cm. The index is at 1550 nm, from that spectrum alone. The index leaves out the defects' absorption, below the Tauc gap or under 0.25 eV in r²SCAN. A nearly gapless cell's index can be a fifth from the others'.", "check_against_measurements": {"summary": "Against measurements on chalcogenide films and glasses, this method's mean error, and its root-mean-square error in a change, were: density 3% low and 4% (32 cases, and 1 with no value); Young's modulus 14% low and 20% (32 cases); index 7% high and 11% (18 cases); dielectric constant κ 4% high and 24% (8 cases, and 2 with no value); Tauc gap 22% low and 29% (27 cases). Over amorphous materials of all sorts, they were 1% high and 2% for 50 bond lengths, and 1% high and 13% for 53 coordination numbers. Between like materials the Tauc gap did no better than predicting no change. There were too few cases to judge dielectric constant κ. No formation energy or thermal conductivity was compared.", "properties": {"density": {"bar": "met", "least_change_taken_as_resolved": "10%"}, "Young's modulus": {"bar": "missed, with an error in a change of 20%, against a bar of 13% and 44% for predicting no change", "least_change_taken_as_resolved": "22%"}, "refractive index": {"bar": "missed, with an error in a change of 11%, against a bar of 3.5% and 22% for predicting no change", "least_change_taken_as_resolved": "13%"}, "mean bond length": {"bar": "missed, with an error in a change of 2.7% among films, against a bar of 2% and 22% for predicting no change", "least_change_taken_as_resolved": "4%"}, "mean coordination number": {"bar": "missed, with an error in a change of 13% (15% among films), against a bar of 10% and 69% for predicting no change", "least_change_taken_as_resolved": "17%"}}, "failed": {"Tauc gap, between like materials": "an error in a change of 29%, against a bar of 9% and 24% for predicting no change"}}, "remarks": ["Tauc's line is fitted to the cells' mean r²SCAN spectrum of independent electrons, raised by that much, where α is 100,000 to 400,000 cm⁻¹."], "density_g_per_cm3": {"mean": 5.396, "standard_error": 0.035, "cells": 6}, "youngs_modulus_gpa": {"mean": 20.706, "standard_error": 0.804, "cells": 6}, "refractive_index": {"mean": 4.426, "standard_error": 0.101, "cells": 4}, "tauc_gap_ev": {"mean": 0.508, "standard_error": 0.045, "cells": 4}, "mean_coordination": {"mean": 2.627, "standard_error": 0.025, "cells": 6}, "mean_bond_length_angstrom": {"mean": 2.674, "standard_error": 0.005, "cells": 6}, "formation_energy_ev_per_atom": {"mean": 0.065, "standard_error": 0.002, "cells": 6}, "reuss_lower_bound_on_youngs_modulus_gpa": 19.314, "neighbours": {"Ge": {"Ge": {"number": 0.23, "median_distance_angstrom": 2.517}, "Te": {"number": 3.483, "median_distance_angstrom": 2.637}}, "Te": {"Ge": {"number": 1.423, "median_distance_angstrom": 2.637}, "Te": {"number": 0.761, "median_distance_angstrom": 2.829}}}, "spectrum": {"note": "Near and below the gap it includes the defect states that so fast a quench leaves.", "photon_energy_ev": [0.5, 1.0, 1.5, 2.0, 2.5, 3.0, 3.5], "epsilon_2": [8.048, 7.799, 13.2, 14.616, 14.602, 12.981, 11.863]}, "notes_on_the_results": {"remarks": ["Cell 1 gave no response to a field. Its gap in r²SCAN is under 0.25 eV, which is too narrow for a finite field.", "Cell 2 gave no response to a field. Its gap in r²SCAN is under 0.25 eV, which is too narrow for a finite field.", "Cell 3 gave no response to a field. Its ε∞ was very uneven or far too large, as a level in the gap can make it, and is left out.", "HSE06's highest filled and lowest empty levels at Γ, which may be a defect's, lie 0.16, 0.48, 0.52, 0.63 eV apart in the cells. It puts the six levels on each side of the gap 0.29 eV further apart, on average, than r²SCAN does.", "The cells' own indices are 4.178, 4.601, 4.333, 4.611, and those cells' mean density is 5.400 g/cm³.", "These cells' mean spectrum absorbs at the index's wavelength (α is about 60,000 cm⁻¹), so that figure is the real part."]}, "run_times": ["melt and quench on a learned NEP in LAMMPS, and an anneal on PET-MAD-S 1.6, 6 runs (100 atoms): 954 to 1,323 s each on 4 vCPUs (AMD EPYC).", "r²SCAN+rVV10 relaxation in VASP, 6 runs (100 atoms): 780 to 1,800 s each on 16 vCPUs (AMD EPYC, Intel Xeon).", "r²SCAN response to a field in VASP, with no result, 2 runs: 62 to 106 s each on 16 vCPUs (Intel Xeon).", "r²SCAN+rVV10 elastic constants in VASP, 6 runs (100 atoms): 850 to 1,568 s each on 16 vCPUs (AMD EPYC, Intel Xeon).", "HSE06 levels in VASP, 4 runs (100 atoms): 187 to 1,286 s each on 16 vCPUs (AMD EPYC, Intel Xeon).", "r²SCAN optical spectrum in VASP, 4 runs (100 atoms): 486 to 1,096 s each on 16 vCPUs (AMD EPYC, Intel Xeon).", "r²SCAN response to a field in VASP, 2 runs (100 atoms): 4,077 to 4,292 s each on 16 vCPUs (AMD EPYC).", "r²SCAN+rVV10 force constants in VASP, 2 runs (100 atoms): 515 to 1,008 s each on 16 vCPUs (AMD EPYC, Intel Xeon)."]}